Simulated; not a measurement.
{"formula": "Rb2Cd2PoO6", "space_group": "C2/m", "property": "electric field gradients and quadrupole couplings", "method": {"name": "r²SCAN", "program": "dft", "known_error": "In our tests on 74 crystals, 83 quadrupole couplings of various elements lay typically 10% from the measured ones, and within 25% four times in five, though small ones can be far off."}, "notes": ["The gradients are for atoms at rest. Vzz is the tensor's principal value of largest size. A coupling is the size of eQVzz/h, for the isotope's tabulated quadrupole moment Q (Stone, IAEA, INDC(NDS)-0833, 2021). A site's number counts its element's sites in the structure's order.", "Spin–orbit coupling is left out, which can move the gradients at and beside Po. In our tests it moved some heavy elements' by next to nothing, and Bi's in Bi₂Se₃ by over half.", "We haven't compared a gradient at Po with measurement, so the known error doesn't cover it.", "The remaining notes are on the crystal's structure and ground state.", "Nearly all the compounds of Po from which the hull is built are copies of like elements' compounds, so a missing competing phase is likelier than usual.", "The gap of an oxide of Zn, Cd, In or tetravalent Sn in r²SCAN is often half the real one."], "structure": {"cell": {"a": 5.892, "b": 9.971, "c": 6.909, "beta": 108.87}, "sites": [["Rb", "4g", 0, 0.1767, 0], ["Cd", "4h", 0, 0.3356, 0.5], ["Po", "2c", 0, 0, 0.5], ["O", "4i", 0.2304, 0, 0.3282], ["O", "8j", 0.2108, 0.1507, 0.675]], "relaxed_in": "r²SCAN", "starting_structure": "a guess, made by putting other elements into another crystal's structure, with its cell estimated from like compounds, by learned potentials and a fit to DFT's volumes"}, "values": {"sites": {"Rb": {"Vzz_1e21_V_per_m2": -9.65, "asymmetry": 0.37, "Vzz_axis": "at 43° to its shortest bond (to O)", "isotope": "87Rb", "quadrupole_coupling_size_MHz": 31.1, "highest_NQR_line_MHz": 15.9}, "Cd": {"Vzz_1e21_V_per_m2": 8.08, "asymmetry": 0.21}, "Po": {"Vzz_1e21_V_per_m2": 6.55, "asymmetry": 0.52}, "O1": {"Vzz_1e21_V_per_m2": 10.3, "asymmetry": 0.08, "isotope": "17O", "quadrupole_coupling_size_MHz": 6.37, "highest_NQR_line_MHz": 1.91}, "O2": {"Vzz_1e21_V_per_m2": 10.7, "asymmetry": 0.14, "isotope": "17O", "quadrupole_coupling_size_MHz": 6.63, "highest_NQR_line_MHz": 1.98}}}, "ground_state": {"method": "r²SCAN", "program": "dft", "energy_above_hull_meV_per_atom": 0, "magnetic_order": "none"}, "run_times": {"this_property": ["r²SCAN single point with electric field gradients (11 atoms, 192 k-points): 19 s on 4 vCPUs (Intel Xeon)."]}}